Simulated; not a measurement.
{"formula": "Ba3CoO5", "space_group": "I4/mcm", "property": "phonon spectrum", "method": {"name": "harmonic phonons by finite displacements in r²SCAN+U", "program": "Our DFT code for the forces and phonopy 4.13 for the interpolation, with our own scripts for the force constants and sums", "known_error": "In our tests of r²SCAN, 11 of 136 crystals with a measured structure had an imaginary mode, and in 7 crystals whose lowest mode was at 20i to 73i cm⁻¹, VASP's lay within 9 cm⁻¹ of it."}, "notes": ["The force constants are from frozen waves at 4 distinct wavevectors, on a superlattice that is at least 14 Å across.", "The LO–TO splitting is from Born charges and ε∞ found by perturbation theory in our DFT code with PBEsol+U, on the crystal as relaxed in PBEsol+U, with a U of 3.32 eV on Co, so the longitudinal modes and the highest frequency are less sure than the rest.", "The zone's boundary is listed only where a wave doubles the cell.", "The dispersion's lines are in the reciprocal axes of the conventional cell, and run from Γ up to the wave that doubles the primitive cell. A point with * is interpolated, which is least sure for the lowest branches, and can make a real mode imaginary. At ζ = 0 the longitudinal modes have their shift for that direction.", "A negative frequency is an imaginary one.", "Wavevectors q are in the reciprocal axes of the conventional cell.", "The remaining notes are on the crystal's structure and ground state.", "In our tests on oxides, the gap in r²SCAN with a U missed measured ones by 0.5 eV on average, and was about as often too wide as too narrow.", "r²SCAN+U can choose the wrong magnetic order, or give one to a crystal that really has none."], "caution": "Some of these results are doubtful; see the notes after them.", "values": {"has_imaginary_modes": true, "most_imaginary_frequency_cm-1": -68, "most_imaginary_at": "q = (0, 0, 1)", "highest_frequency_cm-1": 714, "optical_frequencies_at_gamma_cm-1": [-6, 49, 52, 52, 70, 73, 73, 87, 87, 98, 105, 113, 115, 115, 119, 119, 120, 124, 135, 135, 136, 136, 155, 161, 162, 172, 172, 175, 190, 237, 237, 245, 259, 267, 267, 299, 299, 303, 329, 335, 350, 357, 357, 639, 639, 646, 646, 649, 658, 706, 707], "frequencies_at_zone_boundary_cm-1": {"q = (0, 0, 1)": [-68, 63, 63, 66, 68, 68, 69, 70, 70, 79, 97, 101, 101, 108, 108, 109, 116, 116, 117, 130, 130, 130, 130, 130, 143, 160, 175, 175, 175, 196, 208, 233, 233, 238, 241, 276, 286, 286, 295, 295, 295, 308, 327, 340, 340, 350, 628, 628, 655, 661, 661, 705, 709, 714], "q = (1/2, 1/2, 0)": [12, 43, 54, 56, 61, 69, 79, 83, 85, 85, 86, 86, 99, 100, 113, 114, 115, 117, 122, 124, 127, 132, 132, 133, 158, 163, 169, 173, 174, 177, 189, 207, 232, 246, 251, 271, 273, 274, 289, 301, 306, 319, 323, 323, 352, 386, 627, 645, 646, 653, 672, 675, 706, 714], "q = (1/2, 0, 1/2)": [47, 47, 57, 57, 63, 63, 75, 75, 77, 77, 95, 95, 101, 101, 104, 104, 122, 122, 126, 126, 135, 135, 138, 138, 153, 153, 155, 155, 181, 181, 192, 192, 259, 259, 276, 276, 281, 281, 286, 286, 317, 317, 333, 333, 343, 343, 635, 635, 655, 655, 676, 676, 708, 708]}, "dispersion_cm-1": {"(ζ, 0, 0)": {"ζ = 0": [-6, 0, 0, 0, 49, 52, 52, 70, 73, 78, 87, 87, 98, 105, 113, 115, 118, 119, 120, 122, 124, 135, 135, 136, 155, 161, 162, 172, 172, 174, 175, 190, 237, 245, 259, 262, 267, 299, 299, 303, 318, 329, 335, 350, 357, 360, 639, 639, 646, 649, 658, 678, 706, 707], "ζ = 1/2*": [-23, 49, 53, 58, 61, 67, 70, 79, 81, 90, 91, 95, 98, 100, 101, 106, 108, 118, 129, 129, 131, 136, 141, 143, 144, 147, 157, 164, 177, 183, 189, 204, 249, 270, 273, 275, 279, 279, 284, 289, 319, 322, 329, 338, 341, 345, 632, 639, 653, 654, 672, 680, 707, 710], "ζ = 1": [-68, 63, 63, 66, 68, 68, 69, 70, 70, 79, 97, 101, 101, 108, 108, 109, 116, 116, 117, 130, 130, 130, 130, 130, 143, 160, 175, 175, 175, 196, 208, 233, 233, 238, 241, 276, 286, 286, 295, 295, 295, 308, 327, 340, 340, 350, 628, 628, 655, 661, 661, 705, 709, 714]}, "(ζ, ζ, 0)": {"ζ = 0": [-6, 0, 0, 0, 49, 52, 52, 70, 73, 78, 87, 87, 98, 105, 113, 115, 118, 119, 120, 122, 124, 135, 135, 136, 155, 161, 162, 172, 172, 174, 175, 190, 237, 245, 259, 262, 267, 299, 299, 303, 318, 329, 335, 350, 357, 360, 639, 639, 646, 649, 658, 678, 706, 707], "ζ = 1/4*": [15, 36, 46, 54, 55, 61, 63, 72, 73, 83, 87, 97, 103, 103, 105, 111, 115, 119, 126, 127, 129, 132, 133, 134, 150, 159, 168, 173, 173, 180, 186, 191, 218, 260, 264, 268, 274, 283, 290, 306, 315, 324, 326, 332, 359, 370, 633, 642, 646, 652, 662, 681, 707, 709], "ζ = 1/2": [12, 43, 54, 56, 61, 69, 79, 83, 85, 85, 86, 86, 99, 100, 113, 114, 115, 117, 122, 124, 127, 132, 132, 133, 158, 163, 169, 173, 174, 177, 189, 207, 232, 246, 251, 271, 273, 274, 289, 301, 306, 319, 323, 323, 352, 386, 627, 645, 646, 653, 672, 675, 706, 714]}, "(0, 0, ζ)": {"ζ = 0": [0, 0, 0, 49, 52, 52, 70, 73, 73, 83, 87, 87, 98, 105, 113, 115, 115, 119, 119, 120, 124, 135, 135, 136, 136, 158, 162, 172, 172, 175, 190, 237, 237, 245, 254, 259, 267, 267, 299, 299, 311, 329, 335, 350, 357, 357, 639, 639, 646, 646, 658, 692, 706, 707], "ζ = 1/2*": [40, 40, 53, 60, 62, 62, 69, 72, 75, 75, 90, 90, 94, 97, 111, 111, 115, 120, 120, 125, 129, 129, 136, 136, 140, 147, 174, 174, 178, 185, 191, 234, 234, 243, 247, 266, 273, 273, 300, 300, 310, 314, 340, 342, 349, 349, 631, 631, 655, 655, 656, 698, 708, 710], "ζ = 1": [-68, 63, 63, 66, 68, 68, 69, 70, 70, 79, 97, 101, 101, 108, 108, 109, 116, 116, 117, 130, 130, 130, 130, 130, 143, 160, 175, 175, 175, 196, 208, 233, 233, 238, 241, 276, 286, 286, 295, 295, 295, 308, 327, 340, 340, 350, 628, 628, 655, 661, 661, 705, 709, 714]}}, "density_of_states": {"bin_width_cm-1": 40, "percent_of_modes": [1, 15, 16, 16, 9, 2, 9, 8, 7, 1, 0, 0, 0, 0, 0, 3, 7, 5], "percent_imaginary": 0.4}, "mean_frequency_cm-1": null, "zero_point_energy_meV_per_atom": null, "vibrational_entropy_J_per_K_mol_atoms": null, "isochoric_heat_capacity_J_per_K_mol_atoms": null}, "structure": {"cell": {"a": 7.282, "c": 11.655}, "sites": [["Ba", "4a", 0, 0, 0.25], ["Ba", "8h", 0.1763, 0.6763, 0], ["Co", "4b", 0, 0.5, 0.25], ["O", "4c", 0, 0, 0], ["O", "16l", 0.1382, 0.6382, 0.3434]], "relaxed_in": "r²SCAN+U (U = 2.3 eV on Co)", "starting_structure": "a calculated one from the Materials Project"}, "ground_state": {"method": "r²SCAN+U", "program": "our DFT code", "energy_above_hull_meV_per_atom": 0, "magnetic_order": "antiferromagnetic"}, "notes_on_the_results": {"notes": ["There are imaginary modes at 2 of the 4 wavevectors that were calculated. The lowest calculated mode is 68i cm⁻¹ at the zone-boundary point q = (0, 0, 1). It has 88% of its kinetic energy on O and 12% on Ba. O moves furthest. So the crystal would distort at 0 K, unless zero-point motion prevents it. Heat can make such a structure stable, which harmonic phonons can't show.", "The optical frequencies at Γ are without the shift of the longitudinal modes, which takes none above the highest.", "The sums over the modes don't count as values, since they need every mode to be real. With every imaginary mode, which is 0.4% of all, taken as a real one of the same size, the sums over the zone give a mean frequency of 243 cm⁻¹, a zero-point energy of 45.3 meV per atom, and at 298 K an entropy of 30.6 and a heat capacity of 21.5 J/(K·mol of atoms). The lowest gap in the spectrum runs from 386 to 627 cm⁻¹.", "The forces are those of its calculated antiferromagnetic order at 0 K."]}, "run_times": {"this_property": ["Our DFT code, r²SCAN+U single point, 42 runs (spin-polarised): from 26 s (36 atoms, 108 k-points) to 3.5 min (72 atoms, 54 k-points) on 16 vCPUs, summing to 97 min.", "Our DFT code, PBEsol+U single point (36 atoms, 16 k-points, spin-polarised): 23 s on 4 vCPUs (AMD EPYC).", "Our DFT code, PBEsol+U single point (36 atoms, 64 k-points, spin-polarised): 24 s on 16 vCPUs (AMD EPYC).", "Our DFT code, PBEsol+U relaxation (36 atoms, 36 k-points, spin-polarised, 6 steps): 25 s on 16 vCPUs (AMD EPYC).", "Our DFT code, PBEsol+U single point with band energies, 2 runs (36 atoms, 64 k-points, spin-polarised): 16 s (bands at 12 k-points) and 45 s (bands at 43 k-points) on 16 vCPUs (AMD EPYC).", "Our DFT code, PBEsol+U DFPT permittivity and Born charges with their ground state (36 atoms, 64 k-points, further k-points of its own for the field's response, spin-polarised): 3.3 min on 16 vCPUs (AMD EPYC).", "phonopy, phonon spectrum and thermal properties from given force constants (18 atoms): 8 s on 4 vCPUs (Intel Xeon).", "phonopy, phonon density of states from given force constants (18 atoms): 3 s on 4 vCPUs (Intel Xeon).", "phonopy, phonon dispersion from given force constants (18 atoms): 2 s on 4 vCPUs (Intel Xeon).", "Together these used 27 vCPU-hours."]}}